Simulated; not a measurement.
{"formula": "RbCu(SeO4)2", "space_group": "C2/m", "property": "electric field gradients and quadrupole couplings", "method": {"name": "r²SCAN", "program": "dft", "known_error": "In our tests on 74 crystals, 83 quadrupole couplings of various elements lay typically 10% from the measured ones, and within 25% four times in five, though small ones can be far off."}, "notes": ["The gradients are for atoms at rest. Vzz is the tensor's principal value of largest size. A coupling is the size of eQVzz/h, for the isotope's tabulated quadrupole moment Q (Stone, IAEA, INDC(NDS)-0833, 2021). A site's number counts its element's sites in the structure's order.", "The remaining notes are on the crystal's structure and ground state.", "In our tests on oxides and fluorides of Cu or Ag that is beyond divalent, the gap in r²SCAN was typically 45 to 65% narrower than HSE06's, which may itself be too wide."], "caution": "Some of these results are doubtful; see the notes after them.", "structure": {"cell": {"a": 10.728, "b": 5.139, "c": 7.524, "beta": 117.06}, "sites": [["Rb", "2a", 0, 0, 0], ["Cu", "2d", 0, 0.5, 0.5], ["Se", "4i", 0.1905, 0, 0.6455], ["O", "4i", 0.1793, 0, 0.4249], ["O", "4i", 0.3441, 0, 0.8337], ["O", "8j", 0.105, 0.2562, 0.6861]], "relaxed_in": "r²SCAN", "starting_structure": "a calculated one, made by putting other elements into a structure from the Materials Project or the Crystallography Open Database and relaxing it with the learned potential PET-OMat"}, "values": {"sites": {"Rb": {"Vzz_1e21_V_per_m2": 5.58, "asymmetry": 0.11, "isotope": "87Rb", "quadrupole_coupling_size_MHz": 18.0, "highest_NQR_line_MHz": 9.02}, "Cu": {"Vzz_1e21_V_per_m2": -14.6, "asymmetry": 0.02, "Vzz_axis": "at 87° to its shortest bond (to O)", "isotope": "63Cu", "quadrupole_coupling_size_MHz": 77.5, "highest_NQR_line_MHz": 38.8}, "Se": {"Vzz_1e21_V_per_m2": -10.3, "asymmetry": 0.58}, "O1": {"Vzz_1e21_V_per_m2": 18.6, "asymmetry": 0.04, "isotope": "17O", "quadrupole_coupling_size_MHz": 11.5, "highest_NQR_line_MHz": 3.46}, "O2": {"Vzz_1e21_V_per_m2": 18.0, "asymmetry": 0.07, "isotope": "17O", "quadrupole_coupling_size_MHz": 11.1, "highest_NQR_line_MHz": 3.34}, "O3": {"Vzz_1e21_V_per_m2": 16.2, "asymmetry": 0.92, "isotope": "17O", "quadrupole_coupling_size_MHz": 10.0, "highest_NQR_line_MHz": 2.68}}}, "ground_state": {"method": "r²SCAN", "program": "dft", "energy_above_hull_meV_per_atom": 50, "magnetic_order": "none"}, "notes_on_the_results": {"notes": ["By Löwdin's projections, Cu's d orbitals hold 9.13 electrons, and dxy + dx²−y² − (dxz + dyz)/2 − dz² is −0.74, with z along the axis of Vzz. These counts move charge from anions to cations, so they compare only between sites with like neighbours, and to about 0.03 electron. A positive imbalance makes Vzz more positive, but uneven p orbitals, which aren't counted, often outweigh it.", "Where the asymmetry is near 1, Vzz's sign and axis say little."]}, "run_times": {"this_property": ["r²SCAN single point with electric field gradients (12 atoms, 192 k-points): 29 s on 4 vCPUs (Intel Xeon).", "r²SCAN single point (12 atoms, 192 k-points): 34 s on 4 vCPUs (Intel Xeon).", "Together these used 4.2 vCPU-minutes."]}}